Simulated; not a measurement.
{"formula": "Cs2V5O13", "space_group": "I4mm", "property": "surface energy and band edges", "of": {"face": "(1 1 4)", "terminations": ["O, with half a plane of O at 0.14 Å, V at 1.41 Å, V at 1.77 Å, 2 O at 1.85 Å, 2 O at 2.05 Å, O at 2.59 Å, 2 O at 2.73 Å, 2 V at 2.93 Å and 2 O at 3.43 Å beneath it as cut", "O, with Cs2O2 at 1.48 Å, V at 1.60 Å, O at 2.12 Å, 2 O at 2.25 Å, O at 2.59 Å, 2 V at 2.76 Å, half a plane of O at 2.96 Å and 2 O at 3.63 Å beneath it as cut"]}, "method": {"name": "r²SCAN+U (U = 1 eV on V) on a slab", "program": "dft"}, "notes": ["The cut isn't flat, but goes round some atoms.", "The cut breaks 17.4 Cs–O (3.15 to 3.62 Å) and 1.4 V–O (1.94 Å) bonds per nm², for the two new faces together.", "The slab's two sides differ, so its energy and stress are their means, and any pair of numbers is in the order of the terminations.", "With a U, the d or f electrons at a face may have several states, and no other was sought.", "The slab is bare and stoichiometric. A learned potential (PET-OMat) chose its cut.", "The remaining notes are on the crystal's structure and ground state.", "r²SCAN+U can choose the wrong magnetic order, or give one to a crystal that really has none.", "A U can give moments to a compound with one d electron that really has none, as it does the metal SrVO₃, and VO₂, whose ions really pair."], "caution": "Some of these results are doubtful; see the notes after them.", "structure": {"cell": {"a": 7.812, "c": 11.732}, "sites": [["Cs", "4b", 0, 0.5, 0], ["V", "2a", 0, 0, 0.1046], ["V", "8c", 0.2228, 0.2228, 0.7512], ["O", "2a", 0, 0, 0.9687], ["O", "8c", 0.17, 0.17, 0.1477], ["O", "8c", 0.2147, 0.2147, 0.3745], ["O", "8d", 0.2666, 0, 0.7333]], "relaxed_in": "r²SCAN+U (U = 1 eV on V)", "starting_structure": "a calculated one from the Materials Project", "slab": {"atoms": 120, "thickness_A": 15.5, "surface_cell": {"a": 11.05, "b": 13.67, "gamma": 66.2}}}, "values": {"mean_surface_energy_J_per_m2": null, "ionisation_energy_eV": null, "electron_affinity_eV": null}, "ground_state": {"method": "r²SCAN+U", "program": "dft", "energy_above_hull_meV_per_atom": 0, "magnetic_order": "antiferromagnetic"}, "notes_on_the_results": {"notes": ["Those differ slightly, which adds to the error of any difference between the runs, and can by itself fail a check.", "As cut, the slab seems to have an electric field inside, from a polar cut or from charge that passes between its sides, and it wasn't relaxed. Another termination of this face needn't have one. Such a field tilts a slab's levels, and makes its energy depend on its thickness. So its figures are unreliable, and none is given as a value."], "on_the_method": {"known_error": "None applies, since it gives no value."}}, "run_times": {"this_property": ["The learned potential PET-OMat, first guess at the structure, which DFT may not use (40 atoms): 9 s on 4 vCPUs (Intel Xeon).", "The learned potential PET-OMat, screening and relaxations of candidate slabs, 6 runs: from 2.3 min (at most 96 atoms, 1 face) to 14 min (at most 200 atoms, 7 faces) on 16 vCPUs, summing to 36 min.", "r²SCAN+U single point, with its SCF unconverged, 3 runs (120 atoms, spin-polarised, cell with vacuum): from 21 min (4 k-points) to 4.4 h (25 k-points) on 32 vCPUs (Intel Xeon), summing to 7.6 h.", "r²SCAN+U single point (120 atoms, 4 k-points, spin-polarised, cell with vacuum): 74 min on 32 vCPUs (Intel Xeon).", "r²SCAN+U single point, 16 runs (spin-polarised): from 20 s (40 atoms, 18 k-points) to 16 min (120 atoms, 6 k-points, cell with vacuum) on 16 vCPUs, summing to 70 min.", "r²SCAN+U single point, 2 runs (120 atoms, 25 k-points, spin-polarised, cell with vacuum): 29 to 44 min each on 32 vCPUs (Intel Xeon).", "r²SCAN+U single point (40 atoms, 3×3×3 k-mesh, spin-polarised): 31 s on 4 vCPUs (AMD EPYC 9R45).", "r²SCAN+U single point, out of memory (120 atoms, 25 k-points, spin-polarised, cell with vacuum): 25 s on 32 vCPUs (Intel Xeon).", "r²SCAN+U relaxation in a fixed cell, 6 runs (spin-polarised): from 1.9 min (40 atoms, 24 k-points, 6 steps) to 13 min (120 atoms, 6 k-points, cell with vacuum, 10 steps) on 16 vCPUs (Intel Xeon), summing to 38 min.", "r²SCAN+U relaxation in a fixed cell (40 atoms, 3×3×3 k-mesh, spin-polarised, 6 steps): 7 s on one H100 GPU.", "r²SCAN+U single point with band energies, 3 runs (spin-polarised): from 28 s (40 atoms, 16 k-points, bands at 1 k-point) to 6.3 min (120 atoms, 12 k-points, bands at 17 k-points, cell with vacuum) on 16 vCPUs, summing to 8.8 min.", "HSE06 single point with band energies (40 atoms, 16 k-points, bands at 3 k-points, spin-polarised): 2.9 min on 32 vCPUs (Intel Xeon).", "HSE06 single point (40 atoms, 4 k-points, spin-polarised, cell with vacuum): 34 min on 16 vCPUs (Intel Xeon).", "HSE06 single point, unfinished (80 atoms, 4 k-points, spin-polarised, cell with vacuum): 15 h on 32 vCPUs (Intel Xeon).", "Together these used 853 vCPU-hours and 7 s of an H100.", "These runs were for 6 cuts of its faces together."]}}